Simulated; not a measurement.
{"formula": "YRhGa", "space_group": "Pnma", "property": "Raman spectrum", "method": {"name": "harmonic modes at Γ, from force constants by perturbation theory in r²SCAN", "program": "The DFT code, with our own scripts for the modes and their symmetries", "known_error": "In our tests on 8 metals, half of 23 measured Raman lines were met within 2.1%, but three were 13 to 15% off."}, "notes": ["The lines' areas aren't calculated.", "The k-points can move a metal's low modes far: in our tests a denser mesh raised one by half in one metal, and made a large imaginary one real in another."], "caution": "Some of these results are doubtful; see the notes after them.", "values": {"lines_allowed_by_symmetry": 18, "strongest_line_cm-1": null, "strongest_line_percent_of_area": null, "strongest_line_efficiency_1e-9_per_cm_per_sr": null, "total_efficiency_1e-9_per_cm_per_sr": null, "lines": [{"frequency_cm-1": 61, "symmetry": "Ag", "kinetic_energy_and_motion": "Rh 50%, Ga 31%, Y 19%"}, {"frequency_cm-1": 92, "symmetry": "B3g", "kinetic_energy_and_motion": "Rh 68%, Ga 32%"}, {"frequency_cm-1": 93, "symmetry": "Ag", "kinetic_energy_and_motion": "Rh 60%, Y 26%"}, {"frequency_cm-1": 99, "symmetry": "B1g", "kinetic_energy_and_motion": "Rh 46%, Ga 38%, Y 16%"}, {"frequency_cm-1": 119, "symmetry": "B2g", "kinetic_energy_and_motion": "Rh 66%, Ga 26%"}, {"frequency_cm-1": 120, "symmetry": "B1g", "kinetic_energy_and_motion": "Y 63%, Rh 35%"}, {"frequency_cm-1": 126, "symmetry": "Ag", "kinetic_energy_and_motion": "Y 61%, Rh 34%"}, {"frequency_cm-1": 137, "symmetry": "B2g", "kinetic_energy_and_motion": "Ga 53%, Y 43%"}, {"frequency_cm-1": 139, "symmetry": "Ag", "kinetic_energy_and_motion": "Y 42%, Ga 33%, Rh 25%"}, {"frequency_cm-1": 140, "symmetry": "B3g", "kinetic_energy_and_motion": "Y 94%"}, {"frequency_cm-1": 143, "symmetry": "B2g", "kinetic_energy_and_motion": "Rh 92%"}, {"frequency_cm-1": 156, "symmetry": "B2g", "kinetic_energy_and_motion": "Y 62%, Rh 23%"}, {"frequency_cm-1": 172, "symmetry": "B2g", "kinetic_energy_and_motion": "Ga 49%, Y 37%"}, {"frequency_cm-1": 182, "symmetry": "Ag", "kinetic_energy_and_motion": "Ga 55%, Y 33%"}, {"frequency_cm-1": 185, "symmetry": "B3g", "kinetic_energy_and_motion": "Ga 65%, Rh 29%"}, {"frequency_cm-1": 188, "symmetry": "B1g", "kinetic_energy_and_motion": "Ga 60%, Y 21%, Rh 19%"}, {"frequency_cm-1": 192, "symmetry": "Ag", "kinetic_energy_and_motion": "Ga 64%, Y 18%, Rh 18%"}, {"frequency_cm-1": 202, "symmetry": "B2g", "kinetic_energy_and_motion": "Ga 51%, Y 47%"}], "optical_modes_by_where_symmetry_allows_them": {"Raman": "6Ag + 3B1g + 6B2g + 3B3g", "infrared": "5B1u + 2B2u + 5B3u", "neither Raman nor infrared": "3Au"}}, "structure": {"cell": {"a": 6.802, "b": 4.309, "c": 7.71}, "sites": [["Y", "4c", 0.0264, 0.25, 0.1885], ["Rh", "4c", 0.2721, 0.25, 0.8903], ["Ga", "4c", 0.1553, 0.25, 0.5689]], "relaxed_in": "r²SCAN", "starting_structure": "a calculated one from the Materials Project"}, "ground_state": {"method": "r²SCAN", "program": "dft", "energy_above_hull_meV_per_atom": 0, "magnetic_order": "none"}, "notes_on_the_results": {"notes": ["In r²SCAN the crystal has no gap, so any laser would be in resonance.", "A separate calculation of its harmonic spectrum, by frozen waves, found no imaginary mode at its own wavevectors.", "The remaining notes are on the crystal's structure and ground state.", "Learned potentials relaxed some other structures of this formula and put them higher, and DFT didn't calculate them, so one may still be lower."]}, "run_times": {"this_property": ["r²SCAN DFPT Γ-point phonons with their ground state (12 atoms, 400 k-points): 2.5 min on one H100 GPU."]}}